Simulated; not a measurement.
{"series": "A molecule breaks one of a surface atom's bonds (the etchant: HF; the surface: Si(111), with one H on each top Si atom; the site: 1; the bond: to *Si (a back bond); the atom's end groups: H; the atom's bonds to the solid: 3)", "what_changes": "the proton's relay", "about": "These values are gathered from the members' own records, and the series may have further members that aren't given here. A pair of members is compared in the methods that have both. The methods disagree on it if two put it in opposite orders, each by more than any stated margin, and it's otherwise too close to tell if one is within that margin. Signs are counted likewise. A percentage is null where the mean size is within the margin. Agreement between methods doesn't show that they're right.", "quantities": [{"quantity": "the barrier from the lowest earlier minimum on the surface to the saddle, in eV", "methods_and_checks": ["Plane-wave PAW DFT on slabs in the DFT code, with no zero-point terms. A learned potential proposed the structures, r²SCAN+rVV10 converged them, and any other method is a single point on those. Where 17 saddles from the same search were set against experiments, mostly for small molecules on silicon and metals, r²SCAN+rVV10's energy from the gas was off by 0.38 eV on average (70% of their mean size), and too low in 16. Against seven measured activation energies of eliminations from silanes, halodisilanes and germanes in the gas, r²SCAN+rVV10 with zero-point terms was off by 0.18 eV on average (8%), and missed our mark on the changes between like reactions (0.28 eV off, or about 100% of their mean size). On those molecules ωB97M-V (7%) and CCSD(T) (5%) met our marks. The highest step of one atom's removal didn't predict the measured activation energies of eight whole etches of Si and SiO₂, and missed our mark. Three of those, all by halogens or their atoms, had a stage for which no path to a stable product was found, and the other five were off by 0.8 eV on average (about 80%). RPBE has no dispersion term, so can put a state that dispersion binds, as it does a large adsorbed molecule, far too high. The methods' agreement is therefore also counted without it. A value “on a cluster” is a hybrid's on the slab, corrected to the named method on a cluster that is cut from it, and so isn't independent of that hybrid's."], "members": [{"member": "H₂O", "r²SCAN+rVV10": 2.01, "CCSD(T) on a cluster": 2.5, "HSE06-D3(BJ)": 2.28, "rev-vdW-DF2": 1.96, "RPBE": 2.34, "ωB97M-V": 2.35}, {"member": "none", "r²SCAN+rVV10": 1.81, "CCSD(T) on a cluster": 2.21, "HSE06-D3(BJ)": 2.02, "rev-vdW-DF2": 1.76, "RPBE": 1.95, "ωB97M-V": 2.06}], "agreement": {"margin": 0.03, "all methods but CCSD(T) on a cluster and RPBE": {"on_each_member's_sign": {"agree": 2, "disagree": 0}, "on_each_pair's_order": {"agree": 1, "disagree": 0}}, "all methods": {"on_each_member's_sign": {"agree": 2, "disagree": 0}, "on_each_pair's_order": {"agree": 1, "disagree": 0}}, "HSE06-D3(BJ) against r²SCAN+rVV10": {"on_each_member's_sign": {"agree": 2, "disagree": 0}, "on_each_pair's_order": {"agree": 1, "disagree": 0}, "mean_difference": 0.24, "mean_absolute_difference_as_percent_of_the_mean_size": 12.6, "mean_absolute_difference_in_changes_between_members_as_percent_of_their_mean_size": 30.0}, "rev-vdW-DF2 against r²SCAN+rVV10": {"on_each_member's_sign": {"agree": 2, "disagree": 0}, "on_each_pair's_order": {"agree": 1, "disagree": 0}, "mean_difference": -0.05, "mean_absolute_difference_as_percent_of_the_mean_size": 2.6, "mean_absolute_difference_in_changes_between_members_as_percent_of_their_mean_size": 0.0}, "ωB97M-V against r²SCAN+rVV10": {"on_each_member's_sign": {"agree": 2, "disagree": 0}, "on_each_pair's_order": {"agree": 1, "disagree": 0}, "mean_difference": 0.295, "mean_absolute_difference_as_percent_of_the_mean_size": 15.4, "mean_absolute_difference_in_changes_between_members_as_percent_of_their_mean_size": 45.0}, "CCSD(T) on a cluster against r²SCAN+rVV10": {"on_each_member's_sign": {"agree": 2, "disagree": 0}, "on_each_pair's_order": {"agree": 1, "disagree": 0}, "mean_difference": 0.445, "mean_absolute_difference_as_percent_of_the_mean_size": 23.3, "mean_absolute_difference_in_changes_between_members_as_percent_of_their_mean_size": 45.0}, "RPBE against r²SCAN+rVV10": {"on_each_member's_sign": {"agree": 2, "disagree": 0}, "on_each_pair's_order": {"agree": 1, "disagree": 0}, "mean_difference": 0.235, "mean_absolute_difference_as_percent_of_the_mean_size": 12.3, "mean_absolute_difference_in_changes_between_members_as_percent_of_their_mean_size": 95.0}}}, {"quantity": "the largest rise on the whole way from the reactants to the products, any desorption included, in eV", "methods_and_checks": ["Plane-wave PAW DFT on slabs in the DFT code, with no zero-point terms. A learned potential proposed the structures, r²SCAN+rVV10 converged them, and any other method is a single point on those. Where 17 saddles from the same search were set against experiments, mostly for small molecules on silicon and metals, r²SCAN+rVV10's energy from the gas was off by 0.38 eV on average (70% of their mean size), and too low in 16. Against seven measured activation energies of eliminations from silanes, halodisilanes and germanes in the gas, r²SCAN+rVV10 with zero-point terms was off by 0.18 eV on average (8%), and missed our mark on the changes between like reactions (0.28 eV off, or about 100% of their mean size). On those molecules ωB97M-V (7%) and CCSD(T) (5%) met our marks. The highest step of one atom's removal didn't predict the measured activation energies of eight whole etches of Si and SiO₂, and missed our mark. Three of those, all by halogens or their atoms, had a stage for which no path to a stable product was found, and the other five were off by 0.8 eV on average (about 80%). RPBE has no dispersion term, so can put a state that dispersion binds, as it does a large adsorbed molecule, far too high. The methods' agreement is therefore also counted without it. A value “on a cluster” is a hybrid's on the slab, corrected to the named method on a cluster that is cut from it, and so isn't independent of that hybrid's."], "members": [{"member": "H₂O", "r²SCAN+rVV10": 2.01, "CCSD(T) on a cluster": 2.5, "HSE06-D3(BJ)": 2.28, "rev-vdW-DF2": 1.96, "RPBE": 2.34, "ωB97M-V": 2.35}, {"member": "none", "r²SCAN+rVV10": 1.81, "CCSD(T) on a cluster": 2.21, "HSE06-D3(BJ)": 2.02, "rev-vdW-DF2": 1.76, "RPBE": 1.95, "ωB97M-V": 2.06}], "agreement": {"margin": 0.03, "all methods but CCSD(T) on a cluster and RPBE": {"on_each_member's_sign": {"agree": 2, "disagree": 0}, "on_each_pair's_order": {"agree": 1, "disagree": 0}}, "all methods": {"on_each_member's_sign": {"agree": 2, "disagree": 0}, "on_each_pair's_order": {"agree": 1, "disagree": 0}}, "HSE06-D3(BJ) against r²SCAN+rVV10": {"on_each_member's_sign": {"agree": 2, "disagree": 0}, "on_each_pair's_order": {"agree": 1, "disagree": 0}, "mean_difference": 0.24, "mean_absolute_difference_as_percent_of_the_mean_size": 12.6, "mean_absolute_difference_in_changes_between_members_as_percent_of_their_mean_size": 30.0}, "rev-vdW-DF2 against r²SCAN+rVV10": {"on_each_member's_sign": {"agree": 2, "disagree": 0}, "on_each_pair's_order": {"agree": 1, "disagree": 0}, "mean_difference": -0.05, "mean_absolute_difference_as_percent_of_the_mean_size": 2.6, "mean_absolute_difference_in_changes_between_members_as_percent_of_their_mean_size": 0.0}, "ωB97M-V against r²SCAN+rVV10": {"on_each_member's_sign": {"agree": 2, "disagree": 0}, "on_each_pair's_order": {"agree": 1, "disagree": 0}, "mean_difference": 0.295, "mean_absolute_difference_as_percent_of_the_mean_size": 15.4, "mean_absolute_difference_in_changes_between_members_as_percent_of_their_mean_size": 45.0}, "CCSD(T) on a cluster against r²SCAN+rVV10": {"on_each_member's_sign": {"agree": 2, "disagree": 0}, "on_each_pair's_order": {"agree": 1, "disagree": 0}, "mean_difference": 0.445, "mean_absolute_difference_as_percent_of_the_mean_size": 23.3, "mean_absolute_difference_in_changes_between_members_as_percent_of_their_mean_size": 45.0}, "RPBE against r²SCAN+rVV10": {"on_each_member's_sign": {"agree": 2, "disagree": 0}, "on_each_pair's_order": {"agree": 1, "disagree": 0}, "mean_difference": 0.235, "mean_absolute_difference_as_percent_of_the_mean_size": 12.3, "mean_absolute_difference_in_changes_between_members_as_percent_of_their_mean_size": 95.0}}}, {"quantity": "the saddle's energy from the gas, in eV", "methods_and_checks": ["Plane-wave PAW DFT on slabs in the DFT code, with no zero-point terms. A learned potential proposed the structures, r²SCAN+rVV10 converged them, and any other method is a single point on those. Where 17 saddles from the same search were set against experiments, mostly for small molecules on silicon and metals, r²SCAN+rVV10's energy from the gas was off by 0.38 eV on average (70% of their mean size), and too low in 16. Against seven measured activation energies of eliminations from silanes, halodisilanes and germanes in the gas, r²SCAN+rVV10 with zero-point terms was off by 0.18 eV on average (8%), and missed our mark on the changes between like reactions (0.28 eV off, or about 100% of their mean size). On those molecules ωB97M-V (7%) and CCSD(T) (5%) met our marks. The highest step of one atom's removal didn't predict the measured activation energies of eight whole etches of Si and SiO₂, and missed our mark. Three of those, all by halogens or their atoms, had a stage for which no path to a stable product was found, and the other five were off by 0.8 eV on average (about 80%). RPBE has no dispersion term, so can put a state that dispersion binds, as it does a large adsorbed molecule, far too high. The methods' agreement is therefore also counted without it. A value “on a cluster” is a hybrid's on the slab, corrected to the named method on a cluster that is cut from it, and so isn't independent of that hybrid's."], "members": [{"member": "H₂O", "r²SCAN+rVV10": 1.33, "CCSD(T) on a cluster": 1.93, "HSE06-D3(BJ)": 1.65, "rev-vdW-DF2": 1.34, "RPBE": 2.15, "ωB97M-V": 1.72}, {"member": "none", "r²SCAN+rVV10": 1.67, "CCSD(T) on a cluster": 2.12, "HSE06-D3(BJ)": 1.88, "rev-vdW-DF2": 1.63, "RPBE": 1.98, "ωB97M-V": 1.95}], "agreement": {"margin": 0.03, "all methods but CCSD(T) on a cluster and RPBE": {"on_each_member's_sign": {"agree": 2, "disagree": 0}, "on_each_pair's_order": {"agree": 1, "disagree": 0}}, "all methods": {"on_each_member's_sign": {"agree": 2, "disagree": 0}, "on_each_pair's_order": {"agree": 0, "disagree": 1}}, "HSE06-D3(BJ) against r²SCAN+rVV10": {"on_each_member's_sign": {"agree": 2, "disagree": 0}, "on_each_pair's_order": {"agree": 1, "disagree": 0}, "mean_difference": 0.265, "mean_absolute_difference_as_percent_of_the_mean_size": 17.7, "mean_absolute_difference_in_changes_between_members_as_percent_of_their_mean_size": 32.4}, "rev-vdW-DF2 against r²SCAN+rVV10": {"on_each_member's_sign": {"agree": 2, "disagree": 0}, "on_each_pair's_order": {"agree": 1, "disagree": 0}, "mean_difference": -0.015, "mean_absolute_difference_as_percent_of_the_mean_size": 1.7, "mean_absolute_difference_in_changes_between_members_as_percent_of_their_mean_size": 14.7}, "ωB97M-V against r²SCAN+rVV10": {"on_each_member's_sign": {"agree": 2, "disagree": 0}, "on_each_pair's_order": {"agree": 1, "disagree": 0}, "mean_difference": 0.335, "mean_absolute_difference_as_percent_of_the_mean_size": 22.3, "mean_absolute_difference_in_changes_between_members_as_percent_of_their_mean_size": 32.4}, "CCSD(T) on a cluster against r²SCAN+rVV10": {"on_each_member's_sign": {"agree": 2, "disagree": 0}, "on_each_pair's_order": {"agree": 1, "disagree": 0}, "mean_difference": 0.525, "mean_absolute_difference_as_percent_of_the_mean_size": 35.0, "mean_absolute_difference_in_changes_between_members_as_percent_of_their_mean_size": 44.1}, "RPBE against r²SCAN+rVV10": {"on_each_member's_sign": {"agree": 2, "disagree": 0}, "on_each_pair's_order": {"agree": 0, "disagree": 1}, "mean_difference": 0.565, "mean_absolute_difference_as_percent_of_the_mean_size": 37.7, "mean_absolute_difference_in_changes_between_members_as_percent_of_their_mean_size": 150.0}}}, {"quantity": "the adsorption energy, in eV", "methods_and_checks": ["Plane-wave PAW DFT on slabs in the DFT code, with no zero-point terms. A learned potential proposed the structures, r²SCAN+rVV10 converged them, and any other method is a single point on those. Where 17 saddles from the same search were set against experiments, mostly for small molecules on silicon and metals, r²SCAN+rVV10's energy from the gas was off by 0.38 eV on average (70% of their mean size), and too low in 16. Against seven measured activation energies of eliminations from silanes, halodisilanes and germanes in the gas, r²SCAN+rVV10 with zero-point terms was off by 0.18 eV on average (8%), and missed our mark on the changes between like reactions (0.28 eV off, or about 100% of their mean size). On those molecules ωB97M-V (7%) and CCSD(T) (5%) met our marks. The highest step of one atom's removal didn't predict the measured activation energies of eight whole etches of Si and SiO₂, and missed our mark. Three of those, all by halogens or their atoms, had a stage for which no path to a stable product was found, and the other five were off by 0.8 eV on average (about 80%). RPBE has no dispersion term, so can put a state that dispersion binds, as it does a large adsorbed molecule, far too high. The methods' agreement is therefore also counted without it. A value “on a cluster” is a hybrid's on the slab, corrected to the named method on a cluster that is cut from it, and so isn't independent of that hybrid's."], "members": [{"member": "H₂O", "r²SCAN+rVV10": -0.68, "CCSD(T) on a cluster": -0.57, "HSE06-D3(BJ)": -0.63, "rev-vdW-DF2": -0.62, "RPBE": -0.19, "ωB97M-V": -0.63}, {"member": "none", "r²SCAN+rVV10": -0.14, "CCSD(T) on a cluster": -0.1, "HSE06-D3(BJ)": -0.13, "rev-vdW-DF2": -0.13, "RPBE": 0.02, "ωB97M-V": -0.11}], "agreement": {"margin": 0.03, "all methods but CCSD(T) on a cluster and RPBE": {"on_each_member's_sign": {"agree": 2, "disagree": 0}, "on_each_pair's_order": {"agree": 1, "disagree": 0}}, "all methods": {"on_each_member's_sign": {"agree": 1, "disagree": 0, "too_close_to_tell": 1}, "on_each_pair's_order": {"agree": 1, "disagree": 0}}, "HSE06-D3(BJ) against r²SCAN+rVV10": {"on_each_member's_sign": {"agree": 2, "disagree": 0}, "on_each_pair's_order": {"agree": 1, "disagree": 0}, "mean_difference": 0.03, "mean_absolute_difference_as_percent_of_the_mean_size": 7.3, "mean_absolute_difference_in_changes_between_members_as_percent_of_their_mean_size": 7.4}, "rev-vdW-DF2 against r²SCAN+rVV10": {"on_each_member's_sign": {"agree": 2, "disagree": 0}, "on_each_pair's_order": {"agree": 1, "disagree": 0}, "mean_difference": 0.035, "mean_absolute_difference_as_percent_of_the_mean_size": 8.5, "mean_absolute_difference_in_changes_between_members_as_percent_of_their_mean_size": 9.3}, "ωB97M-V against r²SCAN+rVV10": {"on_each_member's_sign": {"agree": 2, "disagree": 0}, "on_each_pair's_order": {"agree": 1, "disagree": 0}, "mean_difference": 0.04, "mean_absolute_difference_as_percent_of_the_mean_size": 9.8, "mean_absolute_difference_in_changes_between_members_as_percent_of_their_mean_size": 3.7}, "CCSD(T) on a cluster against r²SCAN+rVV10": {"on_each_member's_sign": {"agree": 2, "disagree": 0}, "on_each_pair's_order": {"agree": 1, "disagree": 0}, "mean_difference": 0.075, "mean_absolute_difference_as_percent_of_the_mean_size": 18.3, "mean_absolute_difference_in_changes_between_members_as_percent_of_their_mean_size": 13.0}, "RPBE against r²SCAN+rVV10": {"on_each_member's_sign": {"agree": 1, "disagree": 0, "too_close_to_tell": 1}, "on_each_pair's_order": {"agree": 1, "disagree": 0}, "mean_difference": 0.325, "mean_absolute_difference_as_percent_of_the_mean_size": 79.3, "mean_absolute_difference_in_changes_between_members_as_percent_of_their_mean_size": 61.1}}}, {"quantity": "the reaction energy, in eV", "methods_and_checks": ["Plane-wave PAW DFT on slabs in the DFT code, with no zero-point terms. A learned potential proposed the structures, r²SCAN+rVV10 converged them, and any other method is a single point on those. Where 17 saddles from the same search were set against experiments, mostly for small molecules on silicon and metals, r²SCAN+rVV10's energy from the gas was off by 0.38 eV on average (70% of their mean size), and too low in 16. Against seven measured activation energies of eliminations from silanes, halodisilanes and germanes in the gas, r²SCAN+rVV10 with zero-point terms was off by 0.18 eV on average (8%), and missed our mark on the changes between like reactions (0.28 eV off, or about 100% of their mean size). On those molecules ωB97M-V (7%) and CCSD(T) (5%) met our marks. The highest step of one atom's removal didn't predict the measured activation energies of eight whole etches of Si and SiO₂, and missed our mark. Three of those, all by halogens or their atoms, had a stage for which no path to a stable product was found, and the other five were off by 0.8 eV on average (about 80%). RPBE has no dispersion term, so can put a state that dispersion binds, as it does a large adsorbed molecule, far too high. The methods' agreement is therefore also counted without it. A value “on a cluster” is a hybrid's on the slab, corrected to the named method on a cluster that is cut from it, and so isn't independent of that hybrid's. A relay comes back unchanged, so it can't change this energy. Any differences here only show which forms of the surface and the product each case's search found."], "members": [{"member": "H₂O", "note": "It's to the lowest product found. The path's own is -0.32 eV in r²SCAN+rVV10. ", "r²SCAN+rVV10": -0.43, "CCSD(T) on a cluster": -0.31, "HSE06-D3(BJ)": -0.24, "rev-vdW-DF2": -0.35, "RPBE": 0.07, "ωB97M-V": -0.45}, {"member": "none", "note": "It's to the lowest product found. The path's own is -0.32 eV in r²SCAN+rVV10. ", "r²SCAN+rVV10": -0.43, "CCSD(T) on a cluster": -0.31, "HSE06-D3(BJ)": -0.24, "rev-vdW-DF2": -0.35, "RPBE": 0.07, "ωB97M-V": -0.45}], "agreement": {"margin": 0.03, "all methods but CCSD(T) on a cluster and RPBE": {"on_each_member's_sign": {"agree": 2, "disagree": 0}, "on_each_pair's_order": {"agree": 0, "disagree": 0, "too_close_to_tell": 1}}, "all methods": {"on_each_member's_sign": {"agree": 0, "disagree": 2}, "on_each_pair's_order": {"agree": 0, "disagree": 0, "too_close_to_tell": 1}}, "HSE06-D3(BJ) against r²SCAN+rVV10": {"on_each_member's_sign": {"agree": 2, "disagree": 0}, "on_each_pair's_order": {"agree": 0, "disagree": 0, "too_close_to_tell": 1}, "mean_difference": 0.19, "mean_absolute_difference_as_percent_of_the_mean_size": 44.2, "mean_absolute_difference_in_changes_between_members_as_percent_of_their_mean_size": null}, "rev-vdW-DF2 against r²SCAN+rVV10": {"on_each_member's_sign": {"agree": 2, "disagree": 0}, "on_each_pair's_order": {"agree": 0, "disagree": 0, "too_close_to_tell": 1}, "mean_difference": 0.08, "mean_absolute_difference_as_percent_of_the_mean_size": 18.6, "mean_absolute_difference_in_changes_between_members_as_percent_of_their_mean_size": null}, "ωB97M-V against r²SCAN+rVV10": {"on_each_member's_sign": {"agree": 2, "disagree": 0}, "on_each_pair's_order": {"agree": 0, "disagree": 0, "too_close_to_tell": 1}, "mean_difference": -0.02, "mean_absolute_difference_as_percent_of_the_mean_size": 4.7, "mean_absolute_difference_in_changes_between_members_as_percent_of_their_mean_size": null}, "CCSD(T) on a cluster against r²SCAN+rVV10": {"on_each_member's_sign": {"agree": 2, "disagree": 0}, "on_each_pair's_order": {"agree": 0, "disagree": 0, "too_close_to_tell": 1}, "mean_difference": 0.12, "mean_absolute_difference_as_percent_of_the_mean_size": 27.9, "mean_absolute_difference_in_changes_between_members_as_percent_of_their_mean_size": null}, "RPBE against r²SCAN+rVV10": {"on_each_member's_sign": {"agree": 0, "disagree": 2}, "on_each_pair's_order": {"agree": 0, "disagree": 0, "too_close_to_tell": 1}, "mean_difference": 0.5, "mean_absolute_difference_as_percent_of_the_mean_size": 116.3, "mean_absolute_difference_in_changes_between_members_as_percent_of_their_mean_size": null}}}]}